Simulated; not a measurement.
{"material": "La3AlN", "space_group": "Pm-3m (221)", "method": "Plane-wave PAW DFT in our DFT code, on a perfect, fully ordered crystal, which may really be disordered, or stable only at another pressure or temperature. The main method, r²SCAN, relaxed it at 0 K within its space group, and searched its primitive cell for a lower electronic or magnetic state. Its Fermi surface is in r²SCAN, PBEsol, LAK (the meta-GGA of Lebeda, Aschebrock and Kümmel), HSE06 and r²SCAN with spin–orbit coupling, all from that structure and any moments, with no further search. Spin–orbit coupling is left out unless it's named. The interpolated bands were cut into sheets at a row of energies, for a thermal mean at 295 K, and Chambers's formula was summed over the electrons' semiclassical orbits on them, without magnetic breakdown. Except in any section on phonons, the scattering isn't calculated. Every state is assumed to have either the same mean free path λ or the same relaxation time, whose size then cancels from the weak-field Hall coefficient.", "definitions": "The Hall tensor R is that of E = (R B) × J, and is negative for electrons. Its mean is a third of its trace. The Hall density is 1/|eR|, from that mean, and counts the carriers only for a single round pocket. ρλ is the resistivity times an equal path, and its mean is that of the mean conductivity. The Hall mobility is the size of the mean R over the mean resistivity, so in an anisotropic metal it mixes directions. It's left out where the anisotropy is extreme, or puts it above the mobility for every choice of axes. The ballistic conductance is per area of the named plane. x lies along a, y in the plane of a and b, and z at right angles to both.", "tests": "Our tests, as shares of a Hall tensor's largest component (or of 0.5e-10 m³/C, if that is more), for assumed scattering: in the main method, finer meshes and sheets moved about 4,000 metals' tensors at 0 K by a median 0.3%, about one in 100 by over 10%, and the worst by 56%. Our own sum over the triangles stands in for the orbits where the usual sheets failed, where ρλ differs over tenfold between directions, or where the tensors at 0 and 295 K lie very far apart. In PBEsol, VASP with BoltzTraP2 repeated 131 cells of up to 8 atoms within a median 2.5% for equal paths and 5% for equal times, though a tenth were over about 20% off, and the worst 73%. The finer settings moved the mean transverse magnetoresistance at 100 T nm by a median 0.3% of itself and up to 20%, where it's over 0.001%. HSE06's k-mesh is twice as coarse as the others', and neither it nor the phonons' meshes were tested.", "lab_check": "Our Hall coefficients missed their lab check, which was fixed beforehand for equal paths. In 15 nonmagnetic compounds at room temperature, two of them silicides and none an aluminide, the main method's differed from the measured ones by a median 59%, with one sign wrong, and 5 of 14 elements' signs were wrong too. For equal times the compounds' differed by 57%, with no sign wrong. With the phonons' own scattering they differed by 39%, with no sign wrong, in the 14 that gave a value. Most of the measurements are of films or were read off figures, and three doubtful ones were left out. Other studies of three of our worst misses, which we looked for only afterwards, differ from those used by up to tenfold and lie nearer to ours, so these figures may overstate our errors up to twofold.", "doubts": ["Dispersion may matter to its structure, and was left out, so any weakly bound layers or chains may lie too far apart.", "Some of these results are doubtful; see the notes after them."], "with_the_phonons'_scattering": "Its phonons weren't calculated, so its stability is unchecked too.", "Hall_coefficient_at_295_K_for_assumed_scattering_1e-10_m3_C": {"r²SCAN": {"equal_mean_free_paths": -1.55, "equal_relaxation_times": -2.4}, "PBEsol": {"equal_mean_free_paths": 0.191, "equal_relaxation_times": -0.003}, "LAK": {"equal_mean_free_paths": -4.72, "equal_relaxation_times": -5.37}, "HSE06": {"equal_mean_free_paths": -3.54, "equal_relaxation_times": -4.74}, "r²SCAN with spin–orbit coupling": {"equal_mean_free_paths": -1.85, "equal_relaxation_times": -3.25}}, "its_mean_for_equal_paths": {"sign": "The methods disagree on its sign.", "range_across_methods_1e-10_m3_C": 4.91, "as_percent_of_their_mean_size": 210.0}, "from_that_mean": {"r²SCAN": {"sign": "as of electrons", "Hall_density_1e22_per_cm3": 4.03, "Hall_density_per_atom": 1.07, "Hall_mobility_for_each_nm_of_path_cm2_V_s": 0.686}, "PBEsol": {"sign": "as of holes", "Hall_density_1e22_per_cm3": 32.8, "Hall_density_per_atom": 8.7, "Hall_mobility_for_each_nm_of_path_cm2_V_s": 0.0983}, "LAK": {"sign": "as of electrons", "Hall_density_1e22_per_cm3": 1.32, "Hall_density_per_atom": 0.351, "Hall_mobility_for_each_nm_of_path_cm2_V_s": 1.87}, "HSE06": {"sign": "as of electrons", "Hall_density_1e22_per_cm3": 1.77, "Hall_density_per_atom": 0.469, "Hall_mobility_for_each_nm_of_path_cm2_V_s": 1.42}, "r²SCAN with spin–orbit coupling": {"sign": "as of electrons", "Hall_density_1e22_per_cm3": 3.37, "Hall_density_per_atom": 0.895, "Hall_mobility_for_each_nm_of_path_cm2_V_s": 0.809}}, "by_band_in_r²SCAN_for_equal_paths": {"about": "The bands near the Fermi level, upwards in energy, but for those with next to no part. Two that a screw axis sticks together on a face of the zone count as one.", "bands": [{"percent_of_the_conductivity": 1.0, "part_of_the_mean_Hall_coefficient_1e-10_m3_C": 0.461}, {"percent_of_the_conductivity": 1.8, "part_of_the_mean_Hall_coefficient_1e-10_m3_C": 0.746}, {"percent_of_the_conductivity": 8.2, "part_of_the_mean_Hall_coefficient_1e-10_m3_C": 1.63}, {"percent_of_the_conductivity": 51.1, "part_of_the_mean_Hall_coefficient_1e-10_m3_C": -1.43}, {"percent_of_the_conductivity": 37.9, "part_of_the_mean_Hall_coefficient_1e-10_m3_C": -2.96}]}, "magnetoresistance": {"about": "The rise of the resistivity in a field, in % and to no finer than 0.001, for equal paths. It depends only on the field times the path. A mean is over fields and currents along x, y and z. These values have no lab check.", "transverse_mean": {"r²SCAN": {"100 T nm": 1.3, "1000 T nm": 26.0}, "PBEsol": {"100 T nm": 1.3, "1000 T nm": 30.0}, "LAK": {"100 T nm": 1.0, "1000 T nm": 18.0}, "HSE06": {"100 T nm": 1.0, "1000 T nm": 19.0}, "r²SCAN with spin–orbit coupling": {"100 T nm": 1.0, "1000 T nm": 24.0}}, "longitudinal_mean": {"r²SCAN": {"100 T nm": 0.46, "1000 T nm": 4.9}, "PBEsol": {"100 T nm": 0.48, "1000 T nm": 6.7}, "LAK": {"100 T nm": 0.3, "1000 T nm": 3.1}, "HSE06": {"100 T nm": 0.33, "1000 T nm": 3.0}, "r²SCAN with spin–orbit coupling": {"100 T nm": 0.33, "1000 T nm": 4.3}}}, "Fermi_surface": {"r²SCAN": {"rho_lambda_1e-16_ohm_m2": 22.6, "mean_speed_1e5_m_s": 4.95, "ballistic_conductance_1e15_S_m2": {"(001)": 0.316, "(110)": 0.332, "(111)": 0.342}}, "PBEsol": {"rho_lambda_1e-16_ohm_m2": 19.4, "mean_speed_1e5_m_s": 4.9, "ballistic_conductance_1e15_S_m2": {"(001)": 0.366, "(110)": 0.387, "(111)": 0.4}}, "LAK": {"rho_lambda_1e-16_ohm_m2": 25.2, "mean_speed_1e5_m_s": 4.97, "ballistic_conductance_1e15_S_m2": {"(001)": 0.285, "(110)": 0.297, "(111)": 0.305}}, "HSE06": {"rho_lambda_1e-16_ohm_m2": 24.8, "mean_speed_1e5_m_s": 5.72, "ballistic_conductance_1e15_S_m2": {"(001)": 0.29, "(110)": 0.301, "(111)": 0.309}}, "r²SCAN with spin–orbit coupling": {"rho_lambda_1e-16_ohm_m2": 22.9, "mean_speed_1e5_m_s": 4.9, "ballistic_conductance_1e15_S_m2": {"(001)": 0.313, "(110)": 0.327, "(111)": 0.336}}}, "at_0_K": {"Hall_coefficient_1e-10_m3_C": {"r²SCAN": {"equal_mean_free_paths": -1.53, "equal_relaxation_times": -2.41}}, "largest_change_of_a_component_with_finer_meshes_and_sheets_in_r²SCAN": {"equal_mean_free_paths": {"1e-10_m3_C": 0.003, "percent_of_the_largest_component": 0.2}, "equal_relaxation_times": {"1e-10_m3_C": 0.012, "percent_of_the_largest_component": 0.5}}}, "second_code": {"method": "VASP 6.6.1's PBEsol bands on the same structure, interpolated by BoltzTraP2 and summed at 295 K by our own code. That interpolation converges slowly where bands cross, so its values on a coarser mesh are given too.", "Hall_coefficient_1e-10_m3_C_from_1330_distinct_k_points": {"equal_mean_free_paths": 0.188, "equal_relaxation_times": 0.081}, "Hall_coefficient_1e-10_m3_C_from_560_distinct_k_points": {"equal_mean_free_paths": 0.153, "equal_relaxation_times": 0.094}, "largest_difference_from_dft's_PBEsol_as_percent_of_its_largest_component": {"equal_mean_free_paths": 1.3, "equal_relaxation_times": 3000.0}}, "copper_calculated_likewise": {"Hall_coefficient_at_295_K_1e-10_m3_C": {"with_the_phonons'_scattering": {"r²SCAN": -0.399, "PBEsol": -0.389, "RPBE": -0.477}, "equal_mean_free_paths": {"r²SCAN": -0.357, "PBEsol": -0.358, "LAK": -0.35, "HSE06": -0.375}, "equal_relaxation_times": {"r²SCAN": -0.452, "PBEsol": -0.453, "LAK": -0.444, "HSE06": -0.472}}, "transverse_magnetoresistance_at_100_T_nm_percent": {"r²SCAN": 0.027, "PBEsol": 0.027, "LAK": 0.027, "HSE06": 0.028}}, "structure_in_r²SCAN": {"conventional_cell": {"lengths_A": [5.1011, 5.1011, 5.1011], "angles_deg": [90.0, 90.0, 90.0]}, "primitive_vectors_A": [[5.1011, 0.0, 0.0], [0.0, 5.1011, 0.0], [0.0, 0.0, 5.1011]], "fractional_sites": [["La", 0.0, 0.5, 0.5], ["La", 0.5, 0.0, 0.5], ["La", 0.5, 0.5, 0.0], ["Al", 0.0, 0.0, 0.0], ["N", 0.5, 0.5, 0.5]]}, "notes_on_the_results": {"doubts": ["In HSE06 the program warned of a possible lower state, with a gap or unpaired spins, though true metals can get that warning too. None was searched for.", "In r²SCAN its bands' parts of the mean Hall coefficient for equal paths nearly cancel, so unequal scattering could change even its sign."]}, "run_times": ["r²SCAN relaxation of the crystal, with a search for lower electronic states, in our DFT code (5 atoms): 55 s on 32 vCPUs (Intel Xeon).", "r²SCAN Fermi sheets at 295 K, with their orbits in a magnetic field, in our DFT code (5 atoms): 152 s on 16 vCPUs (AMD EPYC).", "r²SCAN Fermi sheets at 0 K, with their orbits in a magnetic field, in our DFT code, 2 runs (5 atoms): 18 to 20 s each on 16 vCPUs (Intel Xeon).", "PBEsol Fermi sheets at 295 K, with their orbits in a magnetic field, in our DFT code (5 atoms): 72 s on 16 vCPUs (AMD EPYC).", "LAK Fermi sheets at 295 K, with their orbits in a magnetic field, in our DFT code (5 atoms): 77 s on 16 vCPUs (AMD EPYC).", "HSE06 Fermi sheets at 295 K, with their orbits in a magnetic field, in our DFT code (5 atoms): 65 s on 16 vCPUs (AMD EPYC).", "r²SCAN with spin–orbit coupling Fermi sheets at 295 K, with their orbits in a magnetic field, in our DFT code (5 atoms): 113 s on 16 vCPUs (Intel Xeon)."]}